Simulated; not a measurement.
{"formula": "BaLa2ZnS5", "space_group": "I4/mcm", "property": "point defect", "of": {"defect": "Al on Zn's site"}, "method": {"name": "r²SCAN supercell at one k-point, searched from several starting structures in PBEsol, corrected for its size, and set against HSE06's band edges", "program": "VASP 6.6.1, with our DFT code for the band edges and the permittivity, and pydefect 0.10.1 for the correction", "known_error": "Twenty donors' levels were 0.15 eV from measured ones on average, but the seven deeper than 0.1 eV were 0.4 off and the worst 1.4; formation energies were 0.5 eV off for Schottky and Frenkel pairs, nearly all in halides, and a like calculation of neutral oxygen vacancies was 0.8 eV off."}, "notes": ["Charges from +1 to −1 were calculated, in a supercell of 72 atoms whose images lie 11.3 Å apart. There, at one mean-value k-point, away from Γ, VASP relaxed nine defect structures with PBEsol, and then, with r²SCAN, the best at each charge that the defect held. A relaxation stops, often at its first step in the second functional, once it is predicted to gain under 4 meV more in the first or 8 meV in the second, and that gain is counted. One that runs out of steps may have up to 50 meV left. The size correction (after Kumagai and Oba) uses a static permittivity of 20 to 22 by axis.", "Only the nearest neighbours are listed, so longer bonds may be left out.", "The remaining notes are on the crystal's structure and ground state.", "The gap in r²SCAN is typically 20 to 30% too narrow, by our tests."], "caution": "Some of these results are doubtful; see the notes after them.", "structure": {"cell": {"a": 8.009, "c": 13.671}, "sites": [["Ba", "4a", 0, 0, 0.25], ["La", "8h", 0.1632, 0.6632, 0], ["Zn", "4b", 0, 0.5, 0.25], ["S", "4c", 0, 0, 0], ["S", "16l", 0.1495, 0.6495, 0.3633]], "relaxed_in": "r²SCAN", "starting_structure": "a measured one from the Crystallography Open Database"}, "values": {"host_band_gap_eV": 2.33, "stable_charges": [1, 0], "transition_levels": [{"charges": "+1/0", "above_valence_band_eV": 2.32, "below_conduction_band_eV": 0.02, "kind": "shallow donor"}], "formation_energy_with_fermi_level_at_valence_band_top_eV": {"+1": -1.96, "0": 0.36}, "formation_energy_with_fermi_level_in_mid_gap_eV": -0.79, "growth_for_these_energies": {"favours_the_defect": "most", "chemical_potentials_from_elements_at_0_K_eV": {"Al": -0.54, "Zn": -0.02}, "in_equilibrium_with": ["solid BaLa₂S₄ (structure by analogy)", "solid La₂S₃ from the Materials Project", "solid LaZn₁₃ from the Materials Project", "solid Ba₂Al₂S₅ (structure by analogy)"]}}, "ground_state": {"method": "r²SCAN", "program": "our DFT code", "energy_above_hull_meV_per_atom": 0, "magnetic_order": "none"}, "notes_on_the_results": {"notes": ["Aligned by the mean electrostatic potential, HSE06's valence-band top lies 0.36 eV below r²SCAN's, and its conduction-band bottom 0.13 eV above r²SCAN's, whose gap is 1.84 eV with the supercell's settings. Unless it is said below, a deep level stays put while those edges move, so its depth changes by that edge's shift.", "The level (+1/0) is shallow: no deeper state of its electron was found by a search that began in PBEsol, and a hydrogen-like model with a calculated band mass of 0.54 free-electron masses binds it by roughly 0.017 eV.", "At a charge of +1, it has 4 S at 2.23 Å, where Zn had 4 S at 2.29 Å.", "Much of the conduction-band bottom lies on La, whose 4f levels r²SCAN misplaces, so the defect's levels are less sure than usual. At a charge of −1 the extra electrons spread widely from each of the search's usual starting structures that settled in PBEsol, whose conduction band lies too low. So three distorted starting structures were relaxed again at a k-point where that band lies 0.52 eV higher. None gave a settled structure with those electrons localised in the gap. A DX centre isn't ruled out.", "With the Fermi level less than 1.96 eV above the valence-band top its energy is below zero, so it would form until it had pushed the Fermi level back."]}, "run_times": {"this_property": ["Our DFT code, r²SCAN single point (18 atoms, 3×3×3 k-mesh): 11 s on 4 vCPUs (AMD EPYC).", "Our DFT code, HSE06 single point with band energies (18 atoms, 3×3×3 k-mesh, bands at 1 k-point): 1.8 min on 16 vCPUs (AMD EPYC).", "Our DFT code, r²SCAN single point with band energies (18 atoms, 75 k-points, bands at 4 k-points): 19 s on 4 vCPUs (AMD EPYC).", "Our DFT code, r²SCAN DFPT Γ-point phonons, permittivity and Born charges with their ground state (18 atoms, 32 k-points, further k-points of its own for the field's response): 43 s on 16 vCPUs (AMD EPYC).", "pydefect, finite-size charge corrections, 9 runs: 2 to 6 s each on 4 vCPUs (AMD EPYC), summing to 29 s.", "Its runs, timed or not, include those on the perfect crystal, and any on an element, but not those behind its hull of competing phases."]}}